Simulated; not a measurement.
{"formula": "Ag2MnCl4", "space_group": "I-42m", "property": "effective masses", "method": {"name": "r²SCAN+U+rVV10 without spin–orbit coupling or phonons, as the bare bands' conductivity masses, averaged over each edge's carriers at 300 K", "program": "The DFT code and BoltzTraP2 26.3.1"}, "notes": ["A carrier's mass is the harmonic mean over directions.", "The distance to the next band is the least at one k-point, among the states within 0.1 eV of the edge.", "The masses are averaged over magnetic domains.", "The moments are held in their order, which a real crystal may have lost at 300 K. Another order, even of nearly the same energy, can halve or double a heavy mass.", "These masses can depend strongly on the U, and with the same U two codes differed by a quarter in one of our tests. Real carriers in such a crystal may hop as small polarons, which are left out.", "The remaining notes are on the crystal's structure and ground state.", "In our tests on five chlorides and bromides, the gap in r²SCAN with a U was up to 1.5 eV too narrow.", "r²SCAN+U+rVV10 can choose the wrong magnetic order, or give one to a crystal that really has none."], "caution": "Some of these results are doubtful; see the notes after them.", "values": {"electron_mass_mₑ": 0.41, "electron_masses_by_direction_mₑ": {"in the ab plane": 0.42, "along c": 0.4}, "electron_density_of_states_mass_mₑ": 0.4, "effective_density_of_conduction_states_at_300_K_per_cm3": 6.5e+18, "distance_to_the_next_conduction_band_of_its_spin_eV": 1.45, "hole_mass_mₑ": 3.6, "hole_masses_by_direction_mₑ": {"in the ab plane": 4.5, "along c": 2.6}, "hole_density_of_states_mass_mₑ": 4.9, "effective_density_of_valence_states_at_300_K_per_cm3": 2.7e+20, "distance_to_the_next_valence_band_of_its_spin_eV": 0.0}, "structure": {"cell": {"a": 5.434, "c": 12.108}, "sites": [["Ag", "4d", 0, 0.5, 0.25], ["Mn", "2a", 0, 0, 0], ["Cl", "8i", 0.2577, 0.2577, 0.1087]], "relaxed_in": "r²SCAN+U+rVV10 (U = 1.7 eV on Mn)", "starting_structure": "a calculated one from the Alexandria database"}, "ground_state": {"method": "r²SCAN+U+rVV10", "program": "dft", "energy_above_hull_meV_per_atom": 96, "magnetic_order": "antiferromagnetic", "kind_of_order_is_decided_in_this_method": false}, "notes_on_the_results": {"notes": ["The magnetic cell is twice as large as the crystal's primitive cell. That folds the bands, so the next band can be the same one, brought from another wavevector.", "The remaining notes are on the crystal's structure and ground state.", "The crystal's relaxation moved far from the starting structure.", "Another structure of this formula, one built by analogy in space group Cmmm, lies 80 meV per atom below the crystal.", "The magnetic order is undecided, since the lowest states are too close to rank with confidence.", "The gap depends on the order: in r²SCAN+U+rVV10 and on the same k-points, another state, with a net moment of 5.0 μB per formula unit, has a gap that is 0.25 eV narrower."], "on_the_method": {"known_error": "We have no test on magnets or on bands as narrow as its holes', whose masses depend strongly on the functional and the U, and whose real carriers often hop as small polarons."}}, "run_times": {"this_property": ["r²SCAN+U+rVV10 single point with band energies, 6 runs (14 atoms, 128 k-points, spin-polarised): from 36 s (bands at 56 k-points) to 3.7 min (bands at 276 k-points) on 16 vCPUs (Intel Xeon), summing to 10 min.", "BoltzTraP2, band interpolation and Boltzmann transport (14 atoms, 14 bands, 612 irreducible k-points): 19 s on 4 vCPUs (AMD EPYC).", "Together these used 2.8 vCPU-hours."]}}